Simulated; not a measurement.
{"series": "added Br (1/12 for each (1×1) cell), on bare close-packed faces of the class: metal", "what_changes": "the material, and with it the slab's cell and thickness", "about": "These values are gathered from the members' own records, and the series may have further members that aren't given here. A pair of members is compared in the methods that have both. The methods disagree on it if two put it in opposite orders, each by more than any stated margin, and it's otherwise too close to tell if one is within that margin. Signs are counted likewise. A percentage is null where the mean size is within the margin. Agreement between methods doesn't show that they're right.", "quantities": [{"quantity": "the mean energy of 1/2 Br₂(g) → Br(surface), in eV", "methods_and_checks": ["r²SCAN+rVV10, on the lowest structures that a search on learned potentials and DFT's relaxations found. A mean or a change counts from the starting surface. RPBE and rev-vdW-DF2 are single points on the r²SCAN+rVV10 structures and lattice, and of those only rev-vdW-DF2 has dispersion. The cell keeps the untreated lattice, so a modified layer can be strained. Energies have no zero-point, thermal or spin–orbit terms, and none is a barrier. Against measurements, r²SCAN+rVV10 overbound atoms on metals by a mean 12% of their bonds (28% for halogens), where RPBE erred by 5%, and its shifts of levels were off by 38%. Both missed our marks."], "members": [{"member": "bare Ag(111), at 1.2 per nm²", "note": "The added atoms lie on the surface, and break none of its back bonds.", "r²SCAN+rVV10": -1.96, "rev-vdW-DF2": -1.58}, {"member": "bare Al(111), at 1.2 per nm²", "note": "The added atoms lie on the surface, and break none of its back bonds.", "r²SCAN+rVV10": -1.9, "RPBE": -1.51, "rev-vdW-DF2": -1.81}, {"member": "bare Cu(111), at 1.5 per nm²", "note": "The added atoms lie on the surface, and break none of its back bonds.", "r²SCAN+rVV10": -2.17, "RPBE": -1.32, "rev-vdW-DF2": -1.79}, {"member": "bare Ir(111), at 1.3 per nm²", "note": "The added atoms lie on the surface, and break none of its back bonds.", "r²SCAN+rVV10": -2.11, "RPBE": -1.24, "rev-vdW-DF2": -1.81}, {"member": "bare Pd(111), at 1.3 per nm²", "note": "The added atoms lie on the surface, and break none of its back bonds. Its own record lists a doubt.", "r²SCAN+rVV10": -2.15, "RPBE": -1.3, "rev-vdW-DF2": -1.88}, {"member": "bare Pt(111), at 1.2 per nm²", "note": "The added atoms lie on the surface, and break none of its back bonds. Its own record lists a doubt.", "r²SCAN+rVV10": -1.77, "RPBE": -0.96, "rev-vdW-DF2": -1.54}, {"member": "bare Rh(111), at 1.3 per nm²", "note": "The added atoms lie on the surface, and break none of its back bonds. Its own record lists a doubt.", "r²SCAN+rVV10": -2.42, "RPBE": -1.58, "rev-vdW-DF2": -2.15}, {"member": "bare Ru(0001), at 1.3 per nm²", "note": "The added atoms lie on the surface, and break none of its back bonds.", "r²SCAN+rVV10": -2.75, "RPBE": -1.94, "rev-vdW-DF2": -2.47}]}, {"quantity": "the change of the work function, in eV", "methods_and_checks": ["r²SCAN+rVV10, on the lowest structures that a search on learned potentials and DFT's relaxations found. A mean or a change counts from the starting surface. RPBE and rev-vdW-DF2 are single points on the r²SCAN+rVV10 structures and lattice, and of those only rev-vdW-DF2 has dispersion. The cell keeps the untreated lattice, so a modified layer can be strained. Energies have no zero-point, thermal or spin–orbit terms, and none is a barrier. Against measurements, r²SCAN+rVV10 overbound atoms on metals by a mean 12% of their bonds (28% for halogens), where RPBE erred by 5%, and its shifts of levels were off by 38%. Both missed our marks."], "members": [{"member": "bare Ag(111), at 1.2 per nm²", "r²SCAN+rVV10": 0.32, "RPBE": 0.33, "rev-vdW-DF2": 0.28}, {"member": "bare Al(111), at 1.2 per nm²", "r²SCAN+rVV10": 0.62, "RPBE": 0.61, "rev-vdW-DF2": 0.61}, {"member": "bare Cu(111), at 1.5 per nm²", "r²SCAN+rVV10": -0.01, "RPBE": 0.01, "rev-vdW-DF2": -0.02}, {"member": "bare Ir(111), at 1.3 per nm²", "r²SCAN+rVV10": -0.44, "RPBE": -0.44, "rev-vdW-DF2": -0.47}, {"member": "bare Pd(111), at 1.3 per nm²", "note": "Its own record lists a doubt.", "r²SCAN+rVV10": 0.0, "RPBE": -0.03, "rev-vdW-DF2": -0.09}, {"member": "bare Pt(111), at 1.2 per nm²", "note": "Its own record lists a doubt.", "r²SCAN+rVV10": -0.35, "RPBE": -0.36, "rev-vdW-DF2": -0.4}, {"member": "bare Rh(111), at 1.3 per nm²", "note": "Its own record lists a doubt.", "r²SCAN+rVV10": -0.17, "RPBE": -0.18, "rev-vdW-DF2": -0.24}, {"member": "bare Ru(0001), at 1.3 per nm²", "r²SCAN+rVV10": -0.17, "RPBE": -0.16, "rev-vdW-DF2": -0.2}], "agreement": {"margin": 0.03, "all methods": {"on_each_member's_sign": {"agree": 6, "disagree": 0, "too_close_to_tell": 2}, "on_each_pair's_order": {"agree": 26, "disagree": 0, "too_close_to_tell": 2}}, "RPBE against r²SCAN+rVV10": {"on_each_member's_sign": {"agree": 6, "disagree": 0, "too_close_to_tell": 2}, "on_each_pair's_order": {"agree": 26, "disagree": 0, "too_close_to_tell": 2}, "mean_difference": -0.0025, "mean_absolute_difference_as_percent_of_the_mean_size": 4.8, "mean_absolute_difference_in_changes_between_members_as_percent_of_their_mean_size": 4.5}, "rev-vdW-DF2 against r²SCAN+rVV10": {"on_each_member's_sign": {"agree": 6, "disagree": 0, "too_close_to_tell": 2}, "on_each_pair's_order": {"agree": 26, "disagree": 0, "too_close_to_tell": 2}, "mean_difference": -0.0412, "mean_absolute_difference_as_percent_of_the_mean_size": 15.9, "mean_absolute_difference_in_changes_between_members_as_percent_of_their_mean_size": 8.1}}}]}